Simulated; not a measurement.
{"formula": "CaNi2O4", "space_group": "I4_1/amd", "property": "refractive index and optical absorption", "method": {"name": "r²SCAN+U by independent particles, moved to HSE06's gap, without excitons, local fields, phonons or spin–orbit coupling", "program": "dft", "known_error": "We have no test on magnets, and in our tests on 54 other crystals with direct gaps over 1.2 eV, it missed the refractive index measured below the gap by 3% on average."}, "notes": ["HSE06 can hold up moments and open a false gap in a compound that is really a metal, as many with one d electron or a mixed valence are.", "The onsets share the error of HSE06's gap. In our tests on 44 magnetic insulators of 3d metals, HSE06 missed the measured gap, mostly an edge of absorption, by 0.7 eV on average, and was usually too wide.", "Coordinates of k are in the reciprocal axes of the conventional cell.", "The remaining notes are on the crystal's structure and ground state.", "In our tests on oxides, the gap in r²SCAN with a U missed measured ones by 0.5 eV on average, and was about as often too wide as too narrow.", "r²SCAN+U can choose the wrong magnetic order, or give one to a crystal that really has none."], "caution": "Some of these results are doubtful; see the notes after them.", "structure": {"origin_choice": 2, "cell": {"a": 5.696, "c": 9.745}, "sites": [["Ca", "4a", 0, 0.75, 0.125], ["Ni", "8d", 0, 0, 0.5], ["O", "16h", 0, 0.0328, 0.2747]], "relaxed_in": "r²SCAN+U (U = 2.4 eV on Ni)", "starting_structure": "a calculated one from the Materials Project"}, "values": {"refractive_index_at_long_wavelengths": 2.35, "electronic_permittivity": 5.51, "refractive_index_at_589_nm": 2.61, "refractive_index_at_589_nm_by_polarisation": {"across c": 2.7, "along c": 2.42}, "birefringence_at_long_wavelengths": 0.298, "birefringence_at_589_nm": 0.282, "abbe_number": null, "onset_of_direct_absorption_at_1_per_μm_eV": 2.41, "onset_above_band_gap_eV": 0.42, "onset_of_direct_absorption_at_10_per_μm_eV": 2.59, "direct_absorption_at_589_nm_per_μm": 0, "efficiency_of_an_ideal_solar_cell_0.5_μm_thick_by_direct_absorption_percent": 11.2}, "ground_state": {"method": "r²SCAN+U", "program": "dft", "energy_above_hull_meV_per_atom": 99, "magnetic_order": "ferromagnetic"}, "notes_on_the_results": {"notes": ["Every transition is moved up by 1.52 eV, which makes the least direct gap 2.41 eV, as in HSE06. The band gap in HSE06 is 1.99 eV, and without phonons nothing is absorbed between the two.", "The transition across r²SCAN+U's least direct gap, at a point near k = (0.5, 0.41, 0.46), is weak: its Kane energy 2|p|²/m is 0.02 eV, as a mean over polarisations. The first transition at that point whose mean Kane energy is 1 eV or more lies 2.03 eV higher.", "The polarisations' onsets lie close together: their spread, from where one reaches 1 per μm to where all do, is 0.02 eV.", "Up to 9 eV, the mean ε₂, smoothed by 0.1 eV, has peaks of 3.1 at 2.8 eV, 6.5 at 3.9 eV, 5.9 at 4.9 eV and 5.4 at 5.9 eV.", "The mean index rises by 0.4164 from 656 to 486 nm, for an Abbe number of 3.9, which doesn't count, since the crystal absorbs at or near those wavelengths.", "Sunlight (AM1.5G) offers 14.8 mA/cm² above the band gap of 1.99 eV, of which a film 500 nm thick on a mirror, with no reflection at its front, absorbs 7.3 by direct transitions. With only the radiative loss of a perfect absorber with that gap, a film's efficiency would be 11.2%. With so indirect a gap a real film also absorbs with a phonon's help, as silicon does, and could be far more efficient. That is as uncertain as the absorption near the edge.", "The shift exceeds the gap that it corrects, so the strength of the absorption near the edge is uncertain. Where that absorption is strong, the index is uncertain too, even at long wavelengths. In a magnet one shift for all transitions is crude, and those within an ion's own shell, which colour many such crystals, are missing.", "The remaining notes are on the crystal's structure and ground state.", "Another structure of this formula, one from the Materials Project in space group Pnma, lies 90 meV per atom below the crystal.", "The gap depends on the magnetic order: on the k-points of the final runs in r²SCAN+U, an order with opposed spins at +3.0 meV per Ni has a gap about 0.4 eV wider than the given order's."]}, "run_times": {"this_property": ["HSE06 single point with band energies (14 atoms, 75 k-points, bands at 4 k-points, spin-polarised): 54 s on 16 vCPUs (AMD EPYC).", "r²SCAN+U single point with independent-particle optics (14 atoms, 256 k-points, 140 bands, k·p interpolation between the k-points, spin-polarised): 2.0 min on 4 vCPUs (AMD EPYC).", "r²SCAN+U single point with independent-particle optics (14 atoms, 256 k-points, 1 k-point for the optics, 48 empty bands, spin-polarised): 75 s on 4 vCPUs (AMD EPYC).", "Together these used 27 vCPU-minutes."]}}